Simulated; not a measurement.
{"formula": "EuPd2Sn2", "space_group": "P4/nmm", "property": "electric field gradients and quadrupole couplings", "method": {"name": "r²SCAN", "program": "our DFT code", "known_error": "In our tests on 74 crystals, none a known magnet or with a U, 83 quadrupole couplings lay typically 10% from the measured ones, but small ones can be far off, and in four salts with nearly degenerate d orbitals Fe's Mössbauer splittings were mostly 1.6 to 3 times too large."}, "notes": ["The gradients are for atoms at rest. Vzz is the tensor's principal value of largest size. A coupling is the size of eQVzz/h, for the isotope's tabulated quadrupole moment Q (Stone, IAEA, INDC(NDS)-0833, 2021). A site's number counts its element's sites in the structure's order.", "Spin–orbit coupling is left out, which can move the gradients at and beside Eu and Sn. In our tests it moved some heavy elements' by next to nothing, and Bi's in Bi₂Se₃ by over half.", "We haven't compared a gradient at Eu with measurement, so the known error doesn't cover it.", "The gradients are those of the magnetic state, whose order, uneven filling of the orbitals or slight distortion can give a site a gradient or an asymmetry that the structure's symmetry forbids. Where it makes a site's atoms differ, the largest is given. An NQR line leaves out the hyperfine field of that order, which would split it.", "The remaining notes are on the crystal's structure and ground state.", "r²SCAN puts Eu's filled 4f levels too high, which narrows the gap of a compound of divalent Eu or closes it, and its volume can be 5% too small.", "r²SCAN can choose the wrong magnetic order in a metal."], "caution": "Some of these results are doubtful; see the notes after them.", "values": {"sites": {"Eu": {"Vzz_1e21_V_per_m2": 3.03, "asymmetry": 0.06, "Vzz_axis": "along c", "isotope": "151Eu", "quadrupole_coupling_size_MHz": 66.1, "highest_NQR_line_MHz": 19.8}, "Pd1": {"Vzz_1e21_V_per_m2": 2.4, "asymmetry": 0.0, "isotope": "105Pd", "quadrupole_coupling_size_MHz": 38.3, "highest_NQR_line_MHz": 11.5}, "Pd2": {"Vzz_1e21_V_per_m2": -0.91, "asymmetry": 0.22, "isotope": "105Pd", "quadrupole_coupling_size_MHz": 14.5, "highest_NQR_line_MHz": 4.31}, "Sn1": {"Vzz_1e21_V_per_m2": -13.1, "asymmetry": 0.0}, "Sn2": {"Vzz_1e21_V_per_m2": -0.33, "asymmetry": 0.2}}}, "structure": {"origin_choice": 2, "cell": {"a": 4.589, "c": 10.77}, "sites": [["Eu", "2c", 0.25, 0.25, 0.2452], ["Pd", "2a", 0.75, 0.25, 0], ["Pd", "2c", 0.25, 0.25, 0.6314], ["Sn", "2b", 0.75, 0.25, 0.5], ["Sn", "2c", 0.25, 0.25, 0.8756]], "relaxed_in": "r²SCAN", "starting_structure": "a calculated one from the Materials Project"}, "ground_state": {"method": "r²SCAN", "program": "our DFT code", "energy_above_hull_meV_per_atom": 0, "magnetic_order": "antiferromagnetic"}, "notes_on_the_results": {"notes": ["The gradient at Pd1 and Pd2 is what is left of large parts that cancel. In our repeats of gradients over 0.3 × 10²¹ V/m² that passed our other checks, our DFT code's and VASP's sizes differed by over a quarter at 3 of 36 sites of Pd and 12 of 55 of Pt.", "At Pd1, Pd2, Sn1 and Sn2, a coarser mesh of k-points may change the gradient by up to a quarter, or by 0.04 × 10²¹ V/m² where it is small.", "The remaining notes are on the crystal's structure and ground state.", "Spin–orbit coupling takes the ground state's density of states at the Fermi level from 0.63 to 0.83 per eV per atom. So large a change may come from a sharp peak, and is then unreliable."]}, "run_times": {"this_property": ["Our DFT code, r²SCAN single point with electric field gradients, 2 runs (20 atoms, spin-polarised): 53 s (192 k-points) and 65 s (392 k-points) on 16 vCPUs (AMD EPYC)."]}}